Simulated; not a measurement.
{"formula": "Sr2CuO2Se", "space_group": "P4/mmm", "property": "relaxed structure and formation energy", "method": {"name": "r²SCAN", "program": "dft", "known_error": "On oxides and halides in our tests, it missed measured formation enthalpies by 0.07 eV per atom and volumes by 1% on average. Its competing phases and elements may have used any of our builds. Put on one zero, their energies agreed within 0.13 meV per atom in nine of ten, but about one magnetic run in fifty ended in another state."}, "notes": ["A learned potential took the relaxation's first steps, and DFT finished it. No distortion of lower symmetry was looked for, except any that an order of spins or orbitals brings, so the crystal may be unstable against one.", "The hull is built from a list of measured and predicted phases of these elements, in the same method. Most of those were relaxed by a learned potential and then loosely by DFT, which in a few left the potential's cell as it was.", "In our tests the cohesive energies of 22 transition metals missed by 0.4 eV per atom on average, and a compound carries its elements' errors in proportion.", "Our list of phases has no other structure of this formula, so none was compared.", "The relaxed crystal is itself among the listed phases, one from the Materials Project.", "r²SCAN binds monovalent Cu in oxides too weakly against divalent Cu and the metal, by about 0.1 eV for each Cu atom in our test against measurement. So it makes Cu₂O unstable against CuO and Cu, though the real one is stable.", "Its gap is called direct or indirect in the zone of the magnetic cell, which is twice as large as the crystal's primitive cell and folds its bands.", "r²SCAN can choose the wrong magnetic order, or give one to a crystal that really has none."], "caution": "Some of these results are doubtful; see the notes after them.", "values": {"formation_energy_eV_per_atom": -2.083, "energy_above_hull_meV_per_atom": 24, "cohesive_energy_eV_per_atom": 4.7, "band_gap_eV": 0.38, "gap_is_direct": true, "least_direct_gap_eV": 0.38, "density_g_per_cm3": 5.46, "volume_Å3_per_atom": 17.73, "magnetic_order": "antiferromagnetic", "kind_of_order_is_decided_in_this_method": true, "net_moment_μB_per_formula_unit": 0.0, "dimensions_of_bonding": 3, "is_polar": false, "nearest_neighbours_Å": {"Cu–O": 1.96, "Sr–O": 2.58, "Sr–Se": 3.3}, "neighbours": {"Sr": "4 O at 2.58 Å, 4 Cu at 3.24 Å and 4 Se at 3.30 Å [SrO₄Se₄ square antiprism]", "Cu": "4 O at 1.96 Å [CuO₄ square]", "O": "2 Cu at 1.96 Å (180° apart) and 4 Sr at 2.58 Å", "Se": "8 Sr at 3.30 Å"}, "shortest_distances_of_other_pairs_Å": {"Sr–Sr": 3.36, "Cu–Cu": 3.92}, "lowest_mixture_of_other_formulas": [{"formula": "Sr2CuO3", "space_group": "Immm", "share_of_atoms": 0.5, "formation_energy_eV_per_atom": -2.317, "structure_is_from": "the Materials Project"}, {"formula": "Sr2Cu3O2Se2", "space_group": "I4/mmm", "share_of_atoms": 0.25, "formation_energy_eV_per_atom": -1.478, "structure_is_from": "Alexandria"}, {"formula": "SrSe", "space_group": "Fm-3m", "share_of_atoms": 0.204, "formation_energy_eV_per_atom": -2.376, "structure_is_from": "the Materials Project"}, {"formula": "SrSeO3", "space_group": "P2_1/m", "share_of_atoms": 0.046, "formation_energy_eV_per_atom": -2.052, "structure_is_from": "the Materials Project"}], "energy_above_that_mixture_meV_per_atom": 24}, "structure": {"cell": {"a": 3.917, "c": 6.933}, "sites": [["Sr", "2g", 0, 0, 0.2421], ["Cu", "1c", 0.5, 0.5, 0], ["O", "2f", 0, 0.5, 0], ["Se", "1d", 0.5, 0.5, 0.5]], "relaxed_in": "r²SCAN", "before_relaxation": {"source": "a calculated one from the Materials Project", "space_group": "P4/mmm", "cell": {"a": 3.951, "c": 6.987}, "sites": [["Sr", "2g", 0, 0, 0.2425], ["Cu", "1c", 0.5, 0.5, 0], ["O", "2f", 0, 0.5, 0], ["Se", "1d", 0.5, 0.5, 0.5]]}}, "notes_on_the_results": {"notes": ["Through its 4 O and 4 Se, Sr shares faces with 6 Sr, edges with 4 Sr and 4 Cu, and corners with 12 Sr. Through its 4 O, Cu shares edges with 8 Sr, and corners with 4 Cu (Cu–O–Cu 180°).", "The formation energy is relative to fcc Sr (ferromagnetic in r²SCAN, unlike the real metal; the moments lower that metal by about 8 meV per Sr atom), fcc Cu, O₂ molecules and trigonal Se.", "Without a U, the gap in r²SCAN of a compound with moments on an open d shell can be several times too narrow."]}, "run_times": {"relaxation_and_ground_state": ["The learned potential PET-MAD, first guess at the structure, which DFT may not use (6 atoms): 16 s on 4 vCPUs (AMD EPYC).", "r²SCAN single point, 19 runs: from 4 s (6 atoms, 294 k-points, light settings) to 38 s (6 atoms, 810 k-points, spin-polarised) on 4 vCPUs, summing to 4.2 min.", "r²SCAN relaxation, 6 runs (spin-polarised): from 18 s (6 atoms, 384 k-points, 5 steps) to 87 s (6 atoms, 384 k-points, 4 steps) on 4 vCPUs, summing to 3.5 min.", "r²SCAN single point with band energies, 3 runs (12 atoms, 200 k-points, spin-polarised): from 16 s to 28 s (both of those: bands at 11 k-points) on 4 vCPUs, summing to 64 s.", "Together these used 36 vCPU-minutes."]}}